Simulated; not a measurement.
{"property": "adsorption energy", "adsorbate": "benzotriazole", "adsorbate_name": "benzotriazole", "adsorbate_formula": "C6H5N3", "surface": "bare Rh(111)", "series": ["Adsorption of aromatic rings on bare Rh(111), changing the ring", "Adsorption of benzotriazole on the close-packed faces of bare metals, changing the metal"], "definition": "The energy of the slab with one adsorbate, less those of the relaxed clean slab and the free adsorbate, so that a negative one means binding. It has no zero-point, thermal or spin–orbit term.", "method": "Plane-wave PAW DFT, with a dipole correction and Gaussian smearing of 0.2 eV, extrapolated to none. r²SCAN+rVV10 relaxed the slabs at a cutoff of 570 eV with a shifted 2×2 mesh, and their energies are single points with a Γ-centred 3×3 mesh. rev-vdW-DF2 and vdW-DF2 each relaxed the lowest structure and its references again, with no search of its own (so a looser form may be lower in it) and with the slab scaled to its own lattice, at 510 eV (570 for vdW-DF2). The free adsorbate is in a box, at Γ with 0.01 eV of smearing, relaxed from a conformer that the learned potential OrbMol chose. The DFT code's cutoffs are the middle of a smooth edge, and its single points have its search for lower electronic states. The slab's runs have no spin, though r²SCAN+rVV10 would lower the clean one's free energy at this smearing by 0.10 eV by making it magnetic, which is probably an artefact.", "slab": "The slab was cut from the bulk crystal, with 4 atomic layers. The lowest 2 are held at the bulk's places. Its cell has 64 Rh, and one adsorbate on one side, which is 1.01 per nm².", "search": "The learned potential PET-MAD with D3 and another learned potential proposed poses from 240 starts and 64 further moves. DFT took a few steps in 10 trials, and went on to relax 3. The search was for the whole molecule, and didn't look for its reactions, whose products may lie much lower. Starts were put in contact, so a barrier may lie between the gas and a structure here.", "known_errors": "Against 16 measured energies of NH₃ and small organic molecules on Cu, Ag, Au and Pt, r²SCAN+rVV10 failed our check. It missed them by 0.22 eV on average (31% of their mean), always binding too strongly, and changes between like cases by 0.22 eV (42%). The other methods' errors in the energies were 11% in rev-vdW-DF2, 34% in vdW-DF2 and 55% in RPBE (4 cases). Against the RPA on its own structures, on Cu, Ru, Mo and TiN, r²SCAN+rVV10 bound molecules more strongly by 0.42 eV on average (44%, in 38 cases), and atoms and radicals by 0.45 eV (12%, in 17). rev-vdW-DF2 did so by 21% and 13%. In 70 random cases, two searches that were at least as thorough as this one differed by over 0.05 eV in five (by up to 1.2 eV, or about 50%), and in a sixth only one of them found a minimum with the molecule whole. So a lower structure is missed in a few per cent or more. In 25 cases, 1.3 to 2 times the area moved the energy by 0.02 eV on average (1%), and 0.19 at most. On ten metallic faces two more held layers moved CO's and O's energies by 0.06 eV on average (2%), and by 0.13 at most.", "adsorption_energy_eV": {"r²SCAN+rVV10": -3.07, "rev-vdW-DF2": -2.59, "vdW-DF2": -0.46}, "agreement": "The 3 functionals agree on the sign. They span 2.61 eV, or 85% of r²SCAN+rVV10's value.", "log10_of_the_desorption_rate_per_s": {"about": "Only an estimate, which takes the binding energy for the barrier. Its prefactor of 1e16 per second is assumed, and could be off by two or three powers of ten. Each 0.1 eV of error in the energy is about another, and r²SCAN+rVV10 mostly binds too strongly, so the true rate is probably higher, and may lie outside the range. A reaction may come first.", "150 °C": {"r²SCAN+rVV10": -21, "range_over_the_functionals": [-21, 11]}, "300 °C": {"r²SCAN+rVV10": -11, "range_over_the_functionals": [-11, 12]}}, "in_r²SCAN+rVV10": {"geometry": {"about": "A bond here is a distance within 0.4 Å of the sum of two covalent radii, or 0.3 Å with H.", "binding": "3 of its N are each bonded to 1 Rh of the surface; 6 of its C are each bonded to 1 Rh of the surface.", "bonds_to_the_surface": {"adsorbate N (which had bonds to 2 N) to surface Rh": {"ang": [2.05], "bond_index_ICOBI": [0.47]}, "adsorbate C (which had bonds to 2 C and 1 H) to surface Rh": {"ang": [2.15, 2.15, 2.17, 2.18], "bond_index_ICOBI": [0.49, 0.49, 0.38, 0.37]}, "adsorbate C (which had bonds to 2 C and 1 N) to surface Rh": {"ang": [2.18, 2.19], "bond_index_ICOBI": [0.3, 0.25]}, "adsorbate N (which had bonds to 1 C and 1 N) to surface Rh": {"ang": [2.19], "bond_index_ICOBI": [0.34]}, "adsorbate N (which had bonds to 1 C, 1 H and 1 N) to surface Rh": {"ang": [2.22], "bond_index_ICOBI": [0.28]}}, "height_of_its_lowest_N_over_the_outermost_Rh_ang": 1.96, "its_most_changed_bonds_free_and_adsorbed_ang": {"N–N": [[1.359, 1.499], [1.288, 1.377]], "C–C": [[1.382, 1.47], [1.38, 1.467], [1.396, 1.456], [1.394, 1.449]], "C–N": [[1.358, 1.418], [1.376, 1.384]]}, "largest_move_in_the_slab_but_for_H_ang": {"Rh": 0.19}, "shortest_distance_to_its_periodic_images_ang": 5.4}, "parts_of_the_energy_eV": {"straining_the_slab": 0.47, "straining_the_adsorbate": 2.16, "between_its_periodic_images_without_the_slab": -0.01, "joining_the_two_in_those_shapes": -5.69}, "rVV10's_term_within_the_whole_eV": -0.97, "bader_charges_e": {"net_on_the_adsorbate's_atoms": -0.61, "at_its_closest_bonds_before_and_after": {"adsorbate N (which had bonds to 2 N)": [-0.05, -0.21], "adsorbate C (which had bonds to 2 C and 1 H)": [0.01, -0.05], "adsorbate C (which had bonds to 2 C and 1 N)": [0.42, 0.27], "adsorbate N (which had bonds to 1 C and 1 N)": [-0.53, -0.64]}}, "dipole_of_the_free_adsorbate_debye": 4.06, "work_function_clean_and_covered_eV": [5.23, 4.04], "d_band_centre_of_the_clean_site_from_the_fermi_level_eV": {"Rh": -1.91}, "other_relaxed_structures": [{"binding": "6 of its C are each bonded to 1 Rh of the surface; 2 of its N are each bonded to 1 Rh of the surface.", "closest_bonds": ["adsorbate C (which had bonds to 2 C and 1 H) to surface Rh, 2.12 Å", "adsorbate C (which had bonds to 2 C and 1 H) to surface Rh, 2.18 Å"], "energy_from_the_same_zero_eV": -3.02}, {"binding": "6 of its C are each bonded to 1 Rh of the surface.", "closest_bonds": ["adsorbate C (which had bonds to 2 C and 1 H) to surface Rh, 2.14 Å", "adsorbate C (which had bonds to 2 C and 1 H) to surface Rh, 2.15 Å"], "energy_from_the_same_zero_eV": -2.54}], "structure": {"about": "In Å, from the slab's nearest atom, with z along the outward normal.", "cell_ang": [[10.714, 0.0, 0.0], [-5.357, 9.279, 0.0], [0.0, 0.0, 27.0]], "adsorbate": ["C -3.21 -4.14 2.15", "C -1.98 -4.88 2.15", "C -0.66 -4.25 2.06", "C -0.75 -2.81 1.95", "N 0.32 -1.87 1.99", "N -0.33 -0.52 1.95", "N -1.70 -0.71 1.95", "C -1.97 -2.06 1.96", "C -3.28 -2.68 2.04", "H -4.10 -4.65 2.51", "H -2.01 -5.90 2.52", "H 0.14 -4.67 2.67", "H 0.96 -1.91 2.78", "H -4.04 -2.17 2.64"], "nearest_atoms_of_the_slab": ["Rh 0.00 0.00 0.00", "Rh -4.06 -2.39 0.06", "Rh -0.03 -4.73 0.07", "Rh -2.74 -4.78 0.12", "Rh -1.38 -2.44 -0.11", "Rh -2.69 -0.03 0.11", "Rh 1.30 -2.33 0.05", "Rh -5.43 -4.71 -0.05", "Rh -1.36 -7.06 -0.06", "Rh -4.05 -7.03 -0.07", "Rh -1.38 2.30 -0.06", "Rh 2.68 -0.05 -0.06", "Rh -5.38 -0.07 -0.05", "Rh 2.65 -4.70 -0.04", "Rh 1.32 -7.02 -0.04", "Rh -6.73 -2.38 -0.04"]}}, "as_the_other_functionals_relaxed_it": {"rev-vdW-DF2": {"lattice_longer_by_percent": 0.6, "bond_from_its_N_to_Rh_ang": 2.06}, "vdW-DF2": {"lattice_longer_by_percent": 4.3, "bond_from_its_N_to_Rh_ang": 2.15}}, "orbital_levels_from_the_vacuum_eV": {"about": "An empty level within 1.2 eV of the vacuum is left out.", "r²SCAN+rVV10": {"free_adsorbate": {"highest_filled": -6.32, "lowest_empty": -2.14}}}, "runs_below": "They are those on the slab with its adsorbate, and any that ran out of memory. The references' had like inputs, and are left out with their warnings. The first steps were stopped after six on purpose, which the DFT code can call a failure.", "run_times": ["relaxations with a learned potential, and not DFT (78 atoms): 18 s on one shared H100.", "search for poses with the learned potential PET-MAD-S 1.6.0 and D3 (78 atoms): 1,472 s on 16 vCPUs (AMD EPYC).", "r²SCAN+rVV10 first steps from several poses in the DFT code, 3 runs (78 atoms): 426 to 682 s each on 8 vCPUs (AMD EPYC).", "r²SCAN+rVV10 relaxation, 2 runs (78 atoms): 253 to 506 s each on 8 vCPUs (AMD EPYC, Intel Xeon).", "r²SCAN+rVV10 single point, 3 runs (78 atoms): 1,106 to 1,125 s each on 8 vCPUs (Intel Xeon).", "rev-vdW-DF2 relaxation (78 atoms): 84 s on 8 vCPUs (AMD EPYC).", "rev-vdW-DF2 single point (78 atoms): 352 s on 8 vCPUs (Intel Xeon).", "vdW-DF2 relaxation (78 atoms): 239 s on 8 vCPUs (AMD EPYC).", "vdW-DF2 single point (78 atoms): 103 s on 8 vCPUs (AMD EPYC)."]}